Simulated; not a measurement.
{"formula": "C9H11CdCl2NO6", "space_group": "P-1", "property": "relaxed structure and formation energy", "method": {"name": "r²SCAN+rVV10", "program": "dft", "known_error": "On molecular and organic crystals with hydrogen in our tests, none with a Hubbard U, it put 14 formation energies 0.1 eV per atom below their measured enthalpies, and made volumes 5% too small, on average. Its competing phases and elements may have used any of our builds. Put on one zero, their energies agreed within 0.13 meV per atom in nine of ten, but about one magnetic run in fifty ended in another state."}, "notes": ["The hull is built from a list of measured and predicted phases of these elements, in the same method. Most of those were relaxed by a learned potential and then loosely by DFT, which in a few left the potential's cell as it was.", "The formation energy leaves out zero-point energy, which matters with so much hydrogen.", "The cohesive energy is relative to free atoms, and not to free molecules.", "An organic compound can lie far above the hull and still keep, since its bonds change only over high barriers.", "The groups are judged by their atoms' distances, and leave out bonds to metals.", "A label such as H1 counts that element's sites, in the structure's order.", "The formation energy is relative to N₂ molecules, H₂ molecules, hcp Cd, graphite, O₂ molecules and Cl₂ molecules.", "Our list of phases has no other structure of this formula, so none was compared.", "In a crystal of molecules, the gap in r²SCAN+rVV10 was typically 35 to 45% narrower than by G₀W₀ in our tests."], "values": {"formation_energy_eV_per_atom": -0.6, "energy_above_hull_meV_per_atom": 185, "cohesive_energy_eV_per_atom": 4.63, "band_gap_eV": 3.32, "gap_is_direct": false, "least_direct_gap_eV": 3.34, "density_g_per_cm3": 2.15, "volume_Å3_per_atom": 10.61, "magnetic_order": "none", "covalent_groups_of_non_metals_per_formula_unit": {"C9H9NO5": 1, "H2O": 1}, "dimensions_of_bonding": 0, "is_polar": false, "nearest_neighbours_Å": {"H–O": 0.98, "H–C": 1.08, "C–O": 1.22, "N–C": 1.33, "H–Cl": 2.13, "N–Cd": 2.3, "Cd–Cl": 2.53}, "neighbours": {"N": "2 C at 1.33 Å (119° apart) and 1 Cd at 2.30 Å", "H1 and H4": "1 O at 0.98 Å, facing 1 Cl at 2.13 to 2.14 Å (O–H···Cl 163 to 180°)", "H2, H3, H5, H6, H7, H8, H9 and H11": "1 C at 1.08 to 1.09 Å", "H10": "1 O at 1.00 Å, facing 1 O at 1.62 Å (O–H···O 173°)", "Cd": "1 N at 2.30 Å, 2 O at 2.46 and 2.48 Å and 3 Cl (1 at 2.53, 1 at 2.56 and 1 at 2.63 Å)", "C1 and C4": "1 N at 1.33 Å and 2 C at 1.38 to 1.49 Å", "C2 and C3": "2 O at 1.22 to 1.31 Å (125° apart) and 1 C at 1.49 Å", "C5 and C6": "3 H at 1.08 to 1.09 Å and 1 O at 1.44 to 1.45 Å", "C7 and C8": "1 H at 1.08 Å and 2 C at 1.38 to 1.40 Å (C–C–C 118°)", "C9": "1 O at 1.32 Å and 2 C at 1.40 Å", "O1 and O5": "1 C at 1.22 Å and 1 Cd at 2.46 to 2.48 Å (C–O–Cd 114°)", "O2 and O4": "2 C at 1.31 to 1.45 Å (117° apart)", "O3": "2 H at 0.98 Å (104° apart)", "O6": "1 H at 1.00 Å and 1 C at 1.32 Å", "Cl1": "2 H at 2.13 and 2.14 Å (bonded to other atoms) and 1 Cd at 2.56 Å", "Cl2": "2 Cd at 2.53 and 2.63 Å (94° apart)"}, "shortest_distances_of_other_pairs_Å": {"Cd–Cd": 3.77}, "lowest_mixture_of_other_formulas": [{"formula": "H2O", "space_group": "R-3", "share_of_atoms": 0.333, "formation_energy_eV_per_atom": -1.067, "structure_is_from": "the Materials Project"}, {"formula": "C", "share_of_atoms": 0.267}, {"formula": "NH4CdCl3", "space_group": "Pnma", "share_of_atoms": 0.2, "formation_energy_eV_per_atom": -0.954, "structure_is_from": "the Materials Project"}, {"formula": "NH4HCO3", "space_group": "Pccn", "share_of_atoms": 0.111, "formation_energy_eV_per_atom": -0.965, "structure_is_from": "the Materials Project"}, {"formula": "CdCO3", "space_group": "R-3c", "share_of_atoms": 0.056, "formation_energy_eV_per_atom": -1.547, "structure_is_from": "the Materials Project"}, {"formula": "CO2", "space_group": "Pa-3", "share_of_atoms": 0.033, "formation_energy_eV_per_atom": -1.384, "structure_is_from": "the Materials Project"}], "energy_above_that_mixture_meV_per_atom": 185}, "measured": ["Measured at 300 K: a = 8.130 Å, b = 9.458 Å, c = 10.769 Å, α = 97.54°, β = 107.11° and γ = 114.86° (Chemical Communications, 2022; COD 7130029). The relaxed volume is 7.2% smaller. In the measured cell, the relaxed fractional coordinates put every atom but H within 0.17 Å of its measured place, and every H within 0.24 Å. A measured place of H is often rough, above all where it was found with X-rays, which hardly see H and put it too near the atom that it is bonded to.", "Measured: volume 11.44 Å³/atom (300 K, diffraction)."], "structure": {"cell": {"a": 7.791, "b": 9.176, "c": 10.478, "alpha": 100.67, "beta": 102.99, "gamma": 113.54}, "sites": [["N", "2i", 0.0135, 0.3563, 0.2197], ["H", "2i", 0.002, 0.3144, 0.5353], ["H", "2i", 0.1085, 0.8907, 0.3137], ["H", "2i", 0.1505, 0.9926, 0.4896], ["H", "2i", 0.1878, 0.4861, 0.591], ["H", "2i", 0.1822, 0.2009, 0.9899], ["H", "2i", 0.2729, 0.7405, 0.1997], ["H", "2i", 0.3059, 0.2783, 0.8748], ["H", "2i", 0.3543, 0.9966, 0.4375], ["H", "2i", 0.3612, 0.4168, 0.0388], ["H", "2i", 0.3111, 0.315, 0.6427], ["H", "2i", 0.4771, 0.4186, 0.3655], ["Cd", "2i", 0.3088, 0.8433, 0.8323], ["C", "2i", 0.0537, 0.5009, 0.1933], ["C", "2i", 0.1011, 0.1661, 0.307], ["C", "2i", 0.1273, 0.4837, 0.8713], ["C", "2i", 0.164, 0.3312, 0.2807], ["C", "2i", 0.2112, -0.0049, 0.4054], ["C", "2i", 0.2463, 0.3081, 0.9547], ["C", "2i", 0.2446, 0.6252, 0.2243], ["C", "2i", 0.3611, 0.4472, 0.3174], ["C", "2i", 0.4036, 0.5985, 0.2881], ["O", "2i", 0.0726, 0.9398, 0.7309], ["O", "2i", 0.083, 0.3404, 0.8965], ["O", "2i", 0.1413, 0.371, 0.5942], ["O", "2i", 0.2521, 0.1505, 0.3754], ["O", "2i", 0.2958, 0.594, 0.8979], ["O", "2i", 0.4144, 0.2828, 0.6841], ["Cl", "2i", 0.2897, 0.7364, 0.5833], ["Cl", "2i", 0.3174, 0.9841, 0.0778]], "relaxed_in": "r²SCAN+rVV10", "before_relaxation": {"source": "a measured one from the Crystallography Open Database", "space_group": "P-1", "cell": {"a": 8.13, "b": 9.458, "c": 10.769, "alpha": 97.54, "beta": 107.11, "gamma": 114.86}, "sites": [["N", "2i", 0.0095, 0.3567, 0.2208], ["H", "2i", 0.0258, 0.3216, 0.5396], ["H", "2i", 0.1243, 0.9111, 0.3248], ["H", "2i", 0.1566, 0.9934, 0.4723], ["H", "2i", 0.1822, 0.4718, 0.585], ["H", "2i", 0.1885, 0.2056, 0.9744], ["H", "2i", 0.2631, 0.7159, 0.2015], ["H", "2i", 0.2937, 0.2933, 0.8845], ["H", "2i", 0.3353, 0.9997, 0.4405], ["H", "2i", 0.3396, 0.3926, 0.0302], ["H", "2i", 0.3435, 0.3218, 0.6532], ["H", "2i", 0.4545, 0.4206, 0.3544], ["Cd", "2i", 0.3108, 0.8397, 0.8314], ["C", "2i", 0.0511, 0.4989, 0.1932], ["C", "2i", 0.0978, 0.1695, 0.3077], ["C", "2i", 0.1277, 0.4844, 0.8711], ["C", "2i", 0.1587, 0.3308, 0.2798], ["C", "2i", 0.2134, 0.0015, 0.4053], ["C", "2i", 0.2391, 0.3051, 0.9505], ["C", "2i", 0.24, 0.6185, 0.222], ["C", "2i", 0.3542, 0.4429, 0.3131], ["C", "2i", 0.3959, 0.5902, 0.2827], ["O", "2i", 0.0731, 0.9315, 0.7253], ["O", "2i", 0.0806, 0.3414, 0.8934], ["O", "2i", 0.1479, 0.375, 0.5894], ["O", "2i", 0.2495, 0.1531, 0.3722], ["O", "2i", 0.2936, 0.5917, 0.8989], ["O", "2i", 0.4234, 0.2954, 0.6936], ["Cl", "2i", 0.2929, 0.7421, 0.5955], ["Cl", "2i", 0.3227, 0.9759, 0.0662]]}}, "notes_on_the_results": {"notes": ["DFT reaches this structure both by itself and after a learned potential has taken the relaxation's first steps. No distortion of lower symmetry was looked for, except any that an order of spins or orbitals brings, so the crystal may be unstable against one.", "Its volume ends 7% smaller than in the measured structure from which it began. The calculation leaves out thermal and zero-point expansion.", "Through its 1 N, 2 O and 3 Cl, Cd shares an edge with 1 Cd. That count leaves out C.", "The strongest bonds, judged by their lengths, form separate Cd₂C₁₈O₁₀N₂H₁₈Cl₄ and H₂O groups, and the shortest contact between those is H–O at 1.62 Å. Between atoms other than H it is O–O at 2.61 Å.", "The relaxed crystal is itself among the listed phases, and the Materials Project or the COD lists a sample in its space group.", "No moments survive from a start with parallel spins.", "The band gap is indirect, from the zone-boundary point k = (0.5, 0, 0) to the zone-boundary point k = (0, 0.5, 0). The least direct gap lies at a point near k = (0.01, 0.42, −0.02). Here k is in the reciprocal axes of the conventional cell."]}, "run_times": {"relaxation_and_ground_state": ["The learned potential PET-MAD, first guess at the structure, which DFT may not use (60 atoms): 34 s on 4 vCPUs (Intel Xeon).", "r²SCAN+rVV10 single point, 2 runs (60 atoms, 18 k-points, spin-polarised): 28 to 58 s each on 16 vCPUs (Intel Xeon).", "r²SCAN+rVV10 relaxation, 5 runs (60 atoms): from 27 s (18 k-points, 2 steps) to 2.1 min (18 k-points, 14 steps) on 16 vCPUs (Intel Xeon), summing to 5.2 min.", "r²SCAN+rVV10 single point with band energies, 3 runs (60 atoms, 18 k-points): from 25 s (bands at 46 k-points) to 70 s (bands at 95 k-points) on 16 vCPUs (Intel Xeon), summing to 2.4 min.", "Together these used 2.4 vCPU-hours."]}}